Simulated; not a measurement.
{"formula": "BaB2O4", "space_group": "Pbcn", "property": "elastic stiffness", "method": {"name": "r²SCAN, from the stresses under strains of about 1% with the atoms relaxed, at 0 K", "program": "dft", "known_error": "In our tests of r²SCAN on semiconductors and insulators without moments, the bulk modulus was typically 6% from the measured one (167 crystals), and the shear modulus 4%, mostly too high (57)."}, "notes": ["The constants are the independent ones, in Voigt's notation, with x along a and y in the plane of a and b.", "The first three moduli are a polycrystal's, as Hill's means of Reuss's and Voigt's bounds, and they give the sound speeds and the Debye temperature. The hydrostatic bulk modulus is a single crystal's, in the limit of zero pressure. The minimum conductivity is Cahill's estimate of what vibrations alone would carry in the same solid fully disordered, at high temperature, and isn't the crystal's.", "An elastically stable crystal can still have unstable vibrations.", "The remaining notes are on the crystal's structure and ground state.", "The gap in r²SCAN is typically 20 to 30% too narrow, by our tests."], "caution": "Some of these results are doubtful; see the notes after them.", "values": {"bulk_modulus_GPa": 66.1, "shear_modulus_GPa": 30.5, "young_modulus_GPa": 79.4, "poisson_ratio": 0.3, "elastically_stable": true, "elastic_constants_GPa": {"C11": 161, "C12": 60.7, "C13": 49.6, "C22": 221, "C23": 30.8, "C33": 55.0, "C44": 13.1, "C55": 14.8, "C66": 68.0}, "density_g_per_cm3": 3.75, "hydrostatic_bulk_modulus_GPa": 52.3, "bulk_modulus_bounds_GPa": [52.3, 79.9], "shear_modulus_bounds_GPa": [22.2, 38.9], "universal_anisotropy_index": 4.3, "bulk_over_shear_modulus": 2.16, "young_moduli_along_x_y_z_GPa": [111, 195, 39.0], "linear_compressibilities_along_x_y_z_per_TPa": [0.24, 2.12, 16.8], "longitudinal_sound_speed_km_per_s": 5.34, "transverse_sound_speed_km_per_s": 2.85, "mean_sound_speed_km_per_s": 3.19, "debye_temperature_K": 393, "minimum_lattice_thermal_conductivity_W_per_m_K": 1.1}, "measured": ["Measured on Ba3B6O12 (phase not stated): Poisson's ratio 0.41.", "Measured on Ba3(B3O6)2 (β, R3): Young's modulus 30 GPa.", "Measured on Ba3B6O12 (phase not stated): Young's modulus 30 GPa.", "Measured on Ba3B6O12 (phase not stated): bulk modulus 60.6 GPa.", "Measured on BaB2O4 (β, R3c): density 3.849 g/cm³.", "Measured on BaB2O4 (β, R3c): density 3.85 g/cm³ (298 K).", "Measured on BaB2O4 (β, R3c): density 3.84 g/cm³ (single crystal, at 273 or 293 K).", "Measured on Ba3(B3O6)2 (β, R3): shear modulus 11 GPa.", "Measured on Ba3B6O12 (phase not stated): shear modulus 11 GPa."], "structure": {"cell": {"a": 12.502, "b": 4.415, "c": 7.155}, "sites": [["Ba", "4c", 0, 0.24, 0.25], ["B", "8d", 0.1964, 0.3296, 0.6181], ["O", "8d", 0.0962, 0.2404, 0.5898], ["O", "8d", 0.2143, 0.3559, 0.1369]], "relaxed_in": "r²SCAN", "starting_structure": "a guess, made by putting other elements into another crystal's structure, and relaxing or resizing it with learned potentials"}, "ground_state": {"method": "r²SCAN", "program": "dft", "energy_above_hull_meV_per_atom": 18, "magnetic_order": "none"}, "notes_on_the_results": {"notes": ["The crystal is so anisotropic that its polycrystal's moduli are only a rough guide.", "The remaining notes are on the crystal's structure and ground state.", "The crystal lies 18 meV per atom above another structure of this formula, one from our own calculations in space group P2_1/c.", "Another structure of this formula, a measured one (COD 2015570) in space group R3c, lies 9 meV per atom below the crystal."]}, "run_times": {"this_property": ["r²SCAN relaxation in a fixed cell for the elastic constants, 7 runs (28 atoms, 60 k-points): from 9 s (2 steps) to 27 s (7 steps) on 16 vCPUs, summing to 2.0 min."]}}